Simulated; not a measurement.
{"formula": "Ru2MnGa", "space_group": "Fm-3m", "property": "relaxed structure and ground state", "method": {"name": "PBE", "program": "dft", "in_general": "The crystal is relaxed with density functional theory in a plane-wave PAW code, using PBE, a GGA functional, with spin. DFT starts from a learned potential's guess (PET-MAD or PET-OMat) where that lies near the starting structure, and from the starting structure too where the guess goes far. A few collinear magnetic orders are tried wherever a moment survives, and the relaxation keeps the starting symmetry unless such an order lowers it. All this is at 0 K, for perfectly ordered crystals, without zero-point energy, spin–orbit coupling, a Hubbard U or long-range dispersion forces."}, "structure": {"cell": {"a": 5.987}, "sites": [["Ru", "8c", 0.25, 0.25, 0.25], ["Mn", "4a", 0, 0, 0], ["Ga", "4b", 0.5, 0.5, 0.5]], "relaxed_in": "PBE", "starting_structure": "a calculated one from the Materials Cloud three-dimensional crystals database, as copied in the data set Massive Atomic Diversity", "before_relaxation": {"space_group": "Fm-3m", "cell": {"a": 5.913}, "sites": [["Ru", "8c", 0.25, 0.25, 0.25], ["Mn", "4a", 0, 0, 0], ["Ga", "4b", 0.5, 0.5, 0.5]]}}, "values": {"volume_Å3_per_atom": 13.41, "density_g_per_cm3": 10.12, "formation_energy_eV_per_atom": -0.241, "band_gap_eV": 0.0, "magnetic_order": "antiferromagnetic", "net_spin_moment_μB_per_formula_unit": 0.0, "largest_atomic_spin_moment_μB": 2.56}, "notes_on_the_results": {"notes": ["Relaxed Ru₂MnGa: space group Fm-3m, 4 atoms in the primitive cell, 13.41 Å³ per atom, 10.12 g/cm³", "Neighbours: Ru has 4 Ga at 2.59 Å, 4 Mn at 2.59 Å and 6 Ru at 2.99 Å. Mn has 8 Ru at 2.59 Å and 6 Ga at 2.99 Å. Ga has 8 Ru at 2.59 Å and 6 Mn at 2.99 Å.", "Formation energy: −0.241 eV per atom, from hcp Ru (space group P6_3/mmc), α-Mn (space group I-43m, taken as ferrimagnetic, unlike the real metal) and α-Ga (space group Cmce).", "Magnetism: antiferromagnetic, with no net moment. Spins are opposed in half of the Mn–Mn pairs at 4.23 Å and in all at 5.99 Å. The spins form alternating (111) layers, 3.5 Å apart. The moments within atomic spheres, whose radii are about 0.4 of each atom's shortest bond and so grow with it, are Ru ±0.03, Mn ±2.56 μB.", "This is the lowest state found from eight collinear starts. On the structure relaxed from parallel spins, rougher runs with fewer k-points give the states these energies in meV per Mn, by the share of Mn–Mn pairs that are opposed: this order (half at 4.23 Å and all at 5.99 Å), −39; 2/3 at 4.23 Å and 1/3 at 5.99 Å, −24; 2/3 at 4.23 Å and none at 5.99 Å, −18.4; parallel, 0. With each relaxed and with the full k-points, this state lies 36 meV per Mn below parallel spins. The list leaves out the state without moments, which lies at +946.", "Band gap (PBE): none, so it is a metal. The density of states at the Fermi level, averaged over about 0.1 eV, is 0.38 per eV per atom."]}, "run_times": {"this_calculation": ["PBE single point, 11 runs: from 3 s (4 atoms, 9×9×9 k-mesh, light settings) to 46 s (16 atoms, 216 k-points, spin-polarised, light settings) on 4 vCPUs, summing to 2.8 min.", "PBE relaxation, 2 runs (4 atoms, spin-polarised): 9 s (16×16×16 k-mesh, 2 steps) and 13 s (9×9×9 k-mesh, 5 steps) on 4 vCPUs.", "PBE relaxation (8 atoms, 864 k-points, spin-polarised, 4 steps): 14 s on 16 vCPUs (AMD EPYC).", "PBE single point (4 atoms, 8×8×8 k-mesh, spin-polarised, light settings): 2 s on 4 vCPUs (AMD EPYC).", "PBE single point with band energies (8 atoms, 864 k-points, bands at 213 k-points, spin-polarised): 9 s on 16 vCPUs (AMD EPYC).", "Together these used 19 vCPU-minutes."]}}